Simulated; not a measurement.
{"molecule": "SiHFI2", "what": "The cross section and rate for the ionisation of fluorodiiodosilane by electrons, with its polarisability, in the gas", "formula": "HFI2Si", "about": "Each species is calculated as one molecule in vacuum, in its lowest form found. Molecules are chosen to fill series, and some have never been made.", "series": ["The ions of SiFI2X, in the gas", "The ions of SiHI2X, in the gas", "The ions of SiHFX2, in the gas", "The ions of SiHFIₙ, in the gas"], "method": {"structure": "The lowest form found of the neutral, a singlet, from starts that the learned potential OrbMol-v2 proposed. It was relaxed in ωB97X-D3(BJ), in PySCF.", "cross_section": "The binary-encounter-Bethe (BEB) model of Kim and Rudd (Phys. Rev. A 50, 3954), a formula with no fitted constant, on the binding and kinetic energies of Hartree–Fock orbitals from PySCF 2.15.1. Those are in def2-TZVP. The level with the largest share (92%) of the orbital that ωB97X-D3(BJ)'s ion lacks is moved to ωB97M-V's vertical ionisation energy, as is any that lies above that, and the others keep Hartree–Fock's energies, which are often too deep. The rates depend strongly on those levels, so they're rougher than the peak. It's the total over all the ions that a collision gives, but leaves out excitation followed by autoionisation. Orbitals of like energies are listed together. Atoms beyond Ne have that basis uncontracted, and SBKJC core potentials, after Huo and Kim (Chem. Phys. Lett. 319, 576). Ionisation from those cores is left out.", "on_G₀W₀'s_levels": "The same sum, on ωB97X-D3(BJ)'s orbitals in that basis, with their binding energies from PySCF's G₀W₀ (density-fitted, by analytic continuation), and with no level moved. Each estimates a band of the photoelectron spectrum, without spin–orbit coupling, though beyond about 20 eV a real band often breaks up into satellites. Levels that DFT puts deeper than 40 eV only keep DFT's energies, and are marked so. A level's make-up is Löwdin's, in the free atoms' orbitals.", "dipole_and_polarisability": "ωB97M-V without its VV10 term, in PySCF, with all electrons in x2c-TZVPPall and diffuse functions. The polarisability is the electronic part alone, from the dipole in small static fields."}, "checks_against_measurements": ["On 13 measured peak cross sections of main-group molecules (etchants, CO2 and halides of Si, Ga, Ge and Sn), BEB on Hartree–Fock's levels is off by a mean of 1.54 Å² (20.6%), and it misses the limits that were set beforehand (20% in values, 50% in their differences, and 85% of those with the right sign). Its mean signed error is -9.8%, and its largest is 3.71 Å². Its differences between related molecules are 38% off, and 10 of the 11 that are clearly not zero have the right sign. On those 13, BEB on G₀W₀'s levels is off by 22.7%, and misses the limits too. On 7 more (alcohols, oxides of nitrogen and C2H2), which are too few to judge, the two are off by 12.5% and 20.6%, or 16.1% and 19.5% with a rough value for SiMe4.", "The rates, and the cross sections away from the peak, aren't checked.", "On 240 measured photoelectron bands up to 20 eV, of 50 small closed-shell molecules with no metal (matched in order), G₀W₀ is off by a mean of 0.24 eV (1.6%) and at most 1.0 eV, which passes the limit of 3% that was set beforehand. On 58 measured first bands of closed shells, many with heavy atoms, G₀W₀ is off by a mean of 0.15 eV (1.3%) and at most 0.5 eV, which passes the limit of 3% that was set beforehand. Radicals' aren't checked.", "On 16 measured polarisabilities (of hydrides, halides, three metallocenes and OsO4), ωB97M-V is off by a mean of 0.31 Å³ (3.6%), which passes the limit of 6% that was set beforehand, as do its trends. It had no case like this one, so this counts as unchecked."], "vertical_ionisation_energy_eV": {"ωB97M-V": 9.8, "PBE0-D3(BJ)": 9.55, "r²SCAN-D4": 9.45, "B2GP-PLYP-D3(BJ)": 9.68, "CCSD(T)": 9.8}, "Hartree–Fock_orbitals_[binding_eV,kinetic_eV,electrons]": [[10.3, 14.1, 2, "moved to the ionisation energy"], [10.8, 13.7, 4], [11.2, 13.5, 2], [12.6, 17.3, 2], [13.6, 18.2, 2], [17.1, 29.9, 2], [18.9, 76.5, 4], [21.1, 61.7, 2], [24.8, 10.7, 2], [25.8, 10.7, 2], [43.9, 102.3, 2], [716.0, 1013.4, 2]], "BEB_cross_section_Å²": {"10 eV": 0.0401, "12 eV": 0.99, "15 eV": 3.31, "20 eV": 6.61, "30 eV": 10.7, "50 eV": 13.3, "70 eV": 13.5, "100 eV": 12.6, "200 eV": 9.48, "500 eV": 5.37, "1000 eV": 3.21}, "its_peak": {"eV": 61, "Å²": 13.5}, "BEB_rate_coefficient_for_Maxwellian_electrons_m³_per_s": {"kT = 2 eV": {"value": 5.1e-16, "with_the_methods'_highest_and_lowest_ionisation_energies": [5.1e-16, 5.7e-16]}, "kT = 3 eV": {"value": 4e-15, "with_the_methods'_highest_and_lowest_ionisation_energies": [4e-15, 4.3e-15]}, "kT = 5 eV": {"value": 2.4e-14, "with_the_methods'_highest_and_lowest_ionisation_energies": [2.4e-14, 2.5e-14]}, "kT = 10 eV": {"value": 1.1e-13, "with_the_methods'_highest_and_lowest_ionisation_energies": [1.1e-13, 1.1e-13]}}, "on_G₀W₀'s_levels": {"G₀W₀_levels_[binding_eV,kinetic_eV,electrons,make-up]": [[10.0, 14.4, 2, "99% I 5p"], [10.5, 14.2, 4, "94% I 5p"], [10.9, 14.4, 2, "92% I 5p"], [12.1, 21.1, 2, "71% I 5p"], [12.9, 24.2, 2, "40% I 5p, 20% H 1s"], [15.8, 50.7, 2, "51% F 2p"], [16.4, 74.2, 2, "86% F 2p"], [16.6, 61.5, 2, "68% F 2p"], [18.9, 49.8, 2, "51% F 2p"], [21.5, 10.7, 2, "85% I 5s"], [22.3, 10.4, 2, "74% I 5s"], [37.6, 102.5, 2, "86% F 2s"], [674.3, 1012.9, 2, "100% F 1s", "DFT's"]], "BEB_cross_section_Å²": {"12 eV": 1.12, "15 eV": 3.59, "20 eV": 7.11, "30 eV": 11.5, "50 eV": 14.3, "70 eV": 14.5, "100 eV": 13.5, "200 eV": 10.2, "500 eV": 5.77, "1000 eV": 3.45}, "its_peak": {"eV": 61, "Å²": 14.5}, "BEB_rate_coefficient_for_Maxwellian_electrons_m³_per_s": {"kT = 2 eV": 5.6e-16, "kT = 3 eV": 4.4e-15, "kT = 5 eV": 2.6e-14, "kT = 10 eV": 1.2e-13}, "agreement": "Its first level, at 10.03 eV, is within 1% of ωB97M-V's vertical ionisation energy without its spin–orbit shift. Its peak is 7% above that on Hartree–Fock's levels, and its rate at kT = 3 eV is 9% above theirs."}, "in_ωB97M-V": {"dipole_moment_D": 0.94, "mean_polarisability_Å³": 13.9}, "atoms_in_ωB97X-D3(BJ)_Å": "Si 0.000 0.000 0.000; H -0.749 -1.258 -0.120; F -1.029 1.211 -0.108; I 1.089 0.119 2.130; I 1.589 0.195 -1.781", "run_times": ["ωB97X-D3(BJ) relaxations of a neutral species, with its vibrations, and its single points in four functionals and with spin–orbit coupling, and its ions at that structure, its Hartree–Fock orbitals and its dipole in small fields, in PySCF (5 atoms): 341 s on 4 vCPUs (AMD EPYC).", "ωB97X-D3(BJ) single points of a neutral and its cation, with the neutral's Hartree–Fock orbitals and G0W0 levels, in PySCF (5 atoms): 56 s on 4 vCPUs (Intel Xeon)."]}